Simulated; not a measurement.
{"formula": "MgZn2N2", "space_group": "P-3m1", "property": "Seebeck coefficient against doping and temperature", "of": {"carriers": "holes"}, "method": {"name": "Boltzmann equation at a constant relaxation time, on r²SCAN's bands with spin–orbit coupling", "program": "The DFT code and BoltzTraP2 26.3.1", "known_error": "In our tests on 18 doped crystals with gaps under 1 eV in r²SCAN, it missed 76 measured coefficients by 24 μV/K in the median, and nine in ten by under 100."}, "notes": ["BoltzTraP2 interpolated the bands from 140 k-points that symmetry leaves distinct, and misses further points near the edges by about 1 meV.", "Each mass is that of one parabolic band with as many holes and the same conductivity or Seebeck coefficient. Those are of the holes alone, and count the undoped crystal's own among them.", "The values without an axis are for grains of all orientations side by side.", "While one sign of carrier conducts, the coefficient depends on how the relaxation time changes with energy, and not on its length. The second set of values has scattering in proportion to the density of states, which in doped crystals missed measurements by more, nearly always falling short, and sometimes had the wrong sign.", "Doping only moves the Fermi level in the static crystal's bands, which is crude at 10²¹ per cm³. Phonon drag and polarons are left out, and whether the crystal can be so doped or so heated isn't calculated."], "caution": "Some of these results are doubtful; see the notes after them.", "values": {"net_doping_per_cm3": [1e+18, 1e+19, 1e+20, 1e+21], "seebeck_coefficient_microvolt_per_K": {"300 K": [587, 390, 201, 58], "600 K": [662, 479, 283, 113], "900 K": [-46, 503, 339, 161]}, "seebeck_coefficient_with_scattering_by_density_of_states_microvolt_per_K": {"300 K": [512, 319, 152, 31], "600 K": [58, 412, 230, 66], "900 K": [-403, -219, 258, 101]}, "seebeck_coefficient_by_axis_microvolt_per_K": {"a": {"300 K": [586, 389, 201, 57], "600 K": [664, 476, 281, 111], "900 K": [40, 508, 336, 158]}, "c": {"300 K": [591, 394, 206, 67], "600 K": [652, 491, 296, 127], "900 K": [-258, 473, 355, 176]}}, "conductivity_over_relaxation_time_1e18_per_ohm_m_s": {"300 K": [0.024, 0.24, 2.4, 23], "600 K": [0.023, 0.23, 2.3, 22], "900 K": [0.077, 0.23, 2.2, 21]}, "conductivity_over_relaxation_time_by_axis_1e18_per_ohm_m_s": {"a": {"300 K": [0.031, 0.31, 3.1, 29], "600 K": [0.03, 0.3, 3.0, 27], "900 K": [0.082, 0.29, 2.8, 26]}, "c": {"300 K": [0.0092, 0.092, 0.93, 10], "600 K": [0.0099, 0.097, 0.97, 10], "900 K": [0.066, 0.11, 0.99, 10]}}, "undoped_seebeck_coefficient_microvolt_per_K": {"600 K": -442, "900 K": -287}, "undoped_seebeck_coefficient_with_scattering_by_density_of_states_microvolt_per_K": {"600 K": -536, "900 K": -344}, "undoped_seebeck_coefficient_by_axis_microvolt_per_K": {"a": {"600 K": -392, "900 K": -246}, "c": {"600 K": -540, "900 K": -365}}, "undoped_conductivity_over_relaxation_time_1e18_per_ohm_m_s": {"600 K": 0.0073, "900 K": 0.12}, "undoped_conductivity_over_relaxation_time_by_axis_1e18_per_ohm_m_s": {"a": {"600 K": 0.0073, "900 K": 0.12}, "c": {"600 K": 0.0074, "900 K": 0.12}}, "undoped_carriers_of_each_sign_per_cm3": {"600 K": 3.2e+16, "900 K": 5.8e+17}, "fermi_level_below_the_valence_band_top_eV": {"300 K": [-0.1, -0.04, 0.03, 0.18], "600 K": [-0.27, -0.15, -0.02, 0.16], "900 K": [-0.44, -0.28, -0.09, 0.14]}, "conductivity_mass_in_electron_masses": {"300 K": [1.2, 1.2, 1.2, 1.2], "600 K": [1.2, 1.2, 1.2, 1.3], "900 K": [1.3, 1.3, 1.3, 1.4]}, "seebeck_mass_in_electron_masses": {"300 K": [2.1, 2.1, 2.1, 2.0], "600 K": [2.1, 2.1, 2.1, 2.1], "900 K": [2.1, 2.1, 2.2, 2.3]}, "highest_power_factor_over_relaxation_time_1e10_W_per_m_K2_s": {"300 K": 11, "600 K": 28, "900 K": 54}, "doping_at_that_power_factor_per_cm3": {"300 K": 2e+20, "600 K": 7e+20, "900 K": 1e+21}, "seebeck_coefficient_at_that_power_factor_microvolt_per_K": {"300 K": 137, "600 K": 139, "900 K": 161}, "gap_of_these_bands_eV": 0.68}, "structure": {"cell": {"a": 3.309, "c": 5.73}, "sites": [["Mg", "1a", 0, 0, 0], ["Zn", "2d", "1/3", "2/3", 0.3476], ["N", "2d", "1/3", "2/3", 0.7665]], "relaxed_in": "r²SCAN", "starting_structure": "a calculated one from the Alexandria database"}, "ground_state": {"method": "r²SCAN", "program": "dft", "energy_above_hull_meV_per_atom": 30, "magnetic_order": "none"}, "notes_on_the_results": {"notes": ["The undoped crystal's own electrons and holes change the coefficient by 10 μV/K or more up to 10¹⁸ per cm³ at 600 K and up to 10¹⁹ at 900 K, and the second set's often at heavier doping and lower temperature too. Those values, of which some even have their sign reversed, hang on the gap, and on giving electrons and holes the same relaxation time. r²SCAN usually makes a gap too narrow. HSE06 gives these bands a gap of 1.45 eV.", "The bands have a gap of 0.68 eV, against a gap of 0.69 eV without spin–orbit coupling.", "Within 0.3 eV of their top, the valence bands have maxima at Γ (one valley) and at Γ (one valley, 0.02 eV lower).", "The undoped values hang on the gap, and the coefficient above all on the assumption that electrons and holes have the same relaxation time. At 600 K they hold only for a perfect crystal, since a real one's defects can outnumber so few carriers. At 300 K the gap is too wide for the sums to give them.", "The highest power factor is sought among the dopings of 10¹⁷ to 10²¹ per cm³ that give the coefficient the carriers' own sign, and leave the Fermi level within 0.5 eV of the gap. At 900 K it is still rising at one of those limits.", "The remaining notes are on the crystal's structure and ground state.", "At its size, the gap in r²SCAN is typically 20 to 40% too narrow, by our tests, and can be under half the real one."]}, "run_times": {"this_property": ["r²SCAN+SOC single point with band energies (5 atoms, 375 k-points, bands at 94 k-points): 8 s on 16 vCPUs (AMD EPYC).", "r²SCAN+SOC single point with band energies, 3 runs (5 atoms, 375 k-points): from 7 s (bands at 4 k-points) to 9 s (bands at 42 k-points) on 4 vCPUs (AMD EPYC), summing to 24 s.", "BoltzTraP2, band interpolation and Boltzmann transport (5 atoms, 6 bands, 140 irreducible k-points): 51 s on 4 vCPUs (AMD EPYC).", "BoltzTraP2, band interpolation and search for valleys (5 atoms, 6 bands, 140 irreducible k-points): 43 s on 4 vCPUs (AMD EPYC).", "Together these used 10 vCPU-minutes."]}}